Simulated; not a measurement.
{"formula": "NiHfTe", "space_group": "Cmcm", "property": "plasma frequency and Fermi velocity", "method": {"name": "r²SCAN+rVV10", "program": "The DFT code and BoltzTraP2 26.3.1", "known_error": "In our tests on 28 metals, its plasma frequencies missed the measured ones by 13% in the median and were mostly too high, most of all in the magnets Fe and FeSn, at 1.7 and 2.6 times the measured."}, "notes": ["BoltzTraP2 interpolated the bands from 763 irreducible k-points. The sums over the Fermi surface are at 300 K, without spin–orbit coupling. The plasma frequency is Drude's, unscreened. All electrons are taken to have one mean free path λ, which isn't calculated. Correlations that make electrons heavier are left out."], "values": {"plasma_frequency_eV": 4.36, "rms_fermi_velocity_1e5_m_per_s": 5.59, "resistivity_times_mean_free_path_1e-16_ohm_m2": 15.8, "lowest_plasma_frequency_eV": 0.78, "highest_plasma_frequency_eV": 7.2, "resistivity_times_mean_free_path_along_best_axis_1e-16_ohm_m2": 6.21, "resistivity_times_mean_free_path_along_worst_axis_1e-16_ohm_m2": 392}, "structure": {"cell": {"a": 3.351, "b": 19.064, "c": 3.963}, "sites": [["Ni", "4c", 0, 0.0345, 0.25], ["Hf", "4c", 0, 0.4268, 0.25], ["Te", "4c", 0, 0.166, 0.25]], "relaxed_in": "r²SCAN+rVV10", "starting_structure": "a calculated one from the Alexandria database"}, "ground_state": {"method": "r²SCAN+rVV10", "program": "dft", "energy_above_hull_meV_per_atom": 108, "magnetic_order": "none"}, "notes_on_the_results": {"notes": ["The plasma frequency is 7.20 eV along a, 2.17 along c and 0.78 along b, with a root mean square of 4.36. On their own k-mesh, these sums have 0.49 states per eV and atom at the Fermi level.", "The resistivity times λ is 6.21 × 10⁻¹⁶ Ω m² along a, 38.0 along c and 392 along b, with a harmonic mean of 15.8."]}, "run_times": {"this_property": ["r²SCAN+rVV10 single point with band energies (6 atoms, 400 k-points, bands at 125 k-points): 16 s on 4 vCPUs (AMD EPYC).", "r²SCAN+rVV10 single point with band energies, 4 runs (6 atoms, 400 k-points): from 9 s to 23 s (both of those: bands at 320 k-points) on 16 vCPUs, summing to 58 s.", "BoltzTraP2, band interpolation and Boltzmann transport, 3 runs (6 atoms, 6 bands): from 5 s (125 irreducible k-points) to 5 s (763 irreducible k-points) on 4 vCPUs (AMD EPYC), summing to 15 s.", "Together these used 18 vCPU-minutes."]}}